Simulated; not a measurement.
{"formula": "Y6MnSn2", "space_group": "P-62m", "property": "Mössbauer parameters", "of": {"nucleus": "119Sn"}, "method": {"name": "r²SCAN", "program": "dft", "known_error": "In our tests its isomer shifts missed 27 measured ones by 0.12 mm/s on average, and its splittings were typically a quarter off, and too large for tin(II)."}, "notes": ["The parameters are for atoms at rest. Velocities are for the γ ray of 23.87 keV. The splitting has the sign of eQVzz, for the excited level's tabulated quadrupole moment Q of −132 mb (Stone, IAEA, INDC(NDS)-0833, 2021).", "The hyperfine field rests on the calculated magnetic order, leaves out its orbital and dipolar parts, and isn't given as a value. At Sb in Pd₂MnSb it was 15% too large (Phys. Rev. C 13, OSTI 7362589).", "The isomer shift is against CaSnO₃ or SnO₂, from the density at the nucleus by a straight line that is fitted to the measured shifts of 27 sites. How well it ranks similar crystals hasn't been tested.", "Spin–orbit coupling is left out, which can move the gradients at and beside Sn. In our tests it moved some heavy elements' by next to nothing, and Bi's in Bi₂Se₃ by over half.", "The gradients are those of the magnetic state, whose order, uneven filling of the orbitals or slight distortion can give a site a gradient or an asymmetry that the structure's symmetry forbids.", "The remaining notes are on the crystal's structure and ground state.", "r²SCAN can give a metal moments that are too large, or that the real one lacks, and can choose the wrong order."], "structure": {"cell": {"a": 8.294, "c": 4.327}, "sites": [["Y", "3f", 0.407, 0, 0], ["Y", "3g", 0.7523, 0, 0.5], ["Mn", "1a", 0, 0, 0], ["Sn", "2d", "1/3", "2/3", 0.5]], "relaxed_in": "r²SCAN", "starting_structure": "a calculated one from the Alexandria database"}, "values": {"sites": {"Sn": {"isomer_shift_mm_per_s": 1.76, "quadrupole_splitting_mm_per_s": -0.4, "Vzz_1e21_V_per_m2": 4.77, "asymmetry": 0, "Vzz_axis": "along c", "contact_hyperfine_field_T": null}}}, "ground_state": {"method": "r²SCAN", "program": "dft", "energy_above_hull_meV_per_atom": 15, "magnetic_order": "ferrimagnetic"}, "notes_on_the_results": {"notes": ["At Sn the calculation gives a contact hyperfine field of −0.3 T, counted as positive along the crystal's net spin moment.", "By Löwdin's projections, Sn's valence shell holds 1.38 s and 3.42 p electrons, of which the p orbital along the axis of Vzz holds 1.10 electrons, and the two across it 1.16 each on average. These counts move charge from anions to cations, so they compare only between sites with like neighbours, and to about 0.03 electron. In our tests an imbalance of under 0.2 electron followed the gradient poorly. In a few test crystals an s electron was worth about +3.6 mm/s of shift, and a p electron −0.4."]}, "run_times": {"this_property": ["r²SCAN single point with electric field gradients, 2 runs (9 atoms, spin-polarised): 61 s (960 k-points) and 90 s (1,900 k-points) on 16 vCPUs (AMD EPYC).", "r²SCAN single point (9 atoms, 432 k-points, spin-polarised): 2.2 min on 4 vCPUs (AMD EPYC).", "Together these used 49 vCPU-minutes."]}}